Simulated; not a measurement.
{"formula": "CsAlBP2O8(OH)", "space_group": "P2_1/c", "property": "orbital make-up of the electronic states", "method": {"name": "r²SCAN, with Löwdin's projections of the states", "program": "our DFT code", "known_error": "In our tests on 61 crystals, our DFT code and VASP agreed within 0.05 eV on a centre and 1 point on a share nine times in ten, but another choice of orbitals often changes a share by 10 to 60% of itself, and typically moves a centre by 0.1 eV, or by 0.3 for an early metal's d and 0.7 for a metal's p."}, "notes": ["Our DFT code projects the states on free atoms' orbitals, made orthogonal by Löwdin's method, and our own script averages over energy, so counts and shares are approximate.", "A shell's centre is the mean energy of the middle 80% of its filled states, over all its element's atoms, and its marks are the means around their 10% and 90% points. Its count includes its share of the bonds, so a formally empty shell has one too.", "What a shell has below the lowest energy that is counted, as in the 2s bands of N, O and F, is left out, so its count can be short.", "Energies are from the valence-band top, and states are counted down to −12 eV, or −17 for Cs 5p. A shell may have gaps between its marks, so its centre is a mean and needn't be a level. Weight in a distant band can pull a mark far out, and the centre too.", "The shares of the highest filled and the lowest empty state are means over any states that are degenerate with them. Those within 0.3 eV can differ, since a flatter band nearby can outweigh that state.", "The empty d shell of Cs isn't projected on, so the other atoms' shares take in part of that weight.", "These states are calculated without spin–orbit coupling, which would split Cs 5p.", "The remaining notes are on the crystal's structure and ground state.", "The gap in r²SCAN is typically 20 to 30% too narrow, by our tests."], "caution": "Some of these results are doubtful; see the notes after them.", "values": {"filled_shells": {"Cs 5p": {"electrons_per_atom": 6.0, "centre_eV": -5.62, "lower_mark_eV": -6.0, "upper_mark_eV": -4.2}, "Al 3p": {"electrons_per_atom": 0.8, "centre_eV": -5.26, "lower_mark_eV": -7.6, "upper_mark_eV": -2.5}, "H 1s": {"electrons_per_atom": 0.3, "centre_eV": -7.0, "lower_mark_eV": -8.5, "upper_mark_eV": -3.5}, "B 2p": {"electrons_per_atom": 1.1, "centre_eV": -6.71, "lower_mark_eV": -9.0, "upper_mark_eV": -3.6}, "P 3p": {"electrons_per_atom": 1.1, "centre_eV": -5.42, "lower_mark_eV": -7.9, "upper_mark_eV": -2.5}, "O 2p": {"electrons_per_atom": 5.0, "centre_eV": -3.11, "lower_mark_eV": -7.4, "upper_mark_eV": -0.6}}, "shares_within_0.3_eV_of_the_valence_band_top_percent": {"O 2p": 98, "the rest": 1}, "shares_within_0.3_eV_of_the_conduction_band_bottom_percent": {"H 1s": 22, "O 2p": 8, "Al 3p": 2, "B 2p": 1, "P 3p": 1, "the rest": 66}, "shares_of_the_highest_filled_state_percent": {"O 2p": 99, "the rest": 1}, "shares_of_the_lowest_empty_state_percent": {"H 1s": 19, "O 2p": 5, "Al 3p": 2, "B 2p": 1, "the rest": 73}}, "structure": {"cell": {"a": 9.284, "b": 8.726, "c": 9.499, "beta": 104.72}, "sites": [["Cs", "4e", 0.1946, 0.382, 0.0569], ["Al", "4e", 0.1969, 0.6537, 0.4288], ["H", "4e", 0.3938, 0.0504, 0.0027], ["B", "4e", 0.343, 0.0336, 0.2021], ["P", "4e", 0.0707, 0.5727, 0.7012], ["P", "4e", 0.411, 0.7275, 0.2193], ["O", "4e", 0.0744, 0.5116, 0.3079], ["O", "4e", 0.0763, 0.654, 0.561], ["O", "4e", 0.0956, 0.6809, 0.831], ["O", "4e", 0.1999, 0.05, 0.2366], ["O", "4e", 0.3101, 0.0242, 0.0405], ["O", "4e", 0.3368, 0.6328, 0.315], ["O", "4e", 0.3345, 0.7173, 0.059], ["O", "4e", 0.4248, 0.1731, 0.2559], ["O", "4e", 0.4281, 0.6016, 0.7697]], "relaxed_in": "r²SCAN", "starting_structure": "a measured one from the Crystallography Open Database"}, "ground_state": {"method": "r²SCAN", "program": "our DFT code", "energy_above_hull_meV_per_atom": 0, "magnetic_order": "none"}, "notes_on_the_results": {"notes": ["The highest energy at which Cs 5p holds most of the states is −5.46 eV, with no empty range between that and the next filled states.", "The rest of the states lies in shells that aren't named, such as most elements' outer s, or in no orbital, as between the atoms. At the conduction-band bottom it is so large that the named shells are a poor description. Most metals' empty p shells aren't projected on, so their neighbours' counts and shares take in part of that weight."]}, "run_times": {"this_property": ["Our DFT code, r²SCAN single point with density of states (60 atoms, 3×3×3 k-mesh, 294-point k-mesh for the density of states): 2.1 min on 16 vCPUs (AMD EPYC)."]}}